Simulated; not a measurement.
{"property": "core-level binding energies and their shifts (XPS)", "surface": "dried amorphous SiO₂, with strained, exposed Si and 1.4 free OH per nm²", "species": "Ta(NMe2)5 (pentakis(dimethylamido)tantalum), adsorbed whole. Its Ta is bonded to 1 O of the surface; 2 of its N are each bonded to 1 Si of the surface.", "structure_from": "r²SCAN+rVV10 in our DFT code relaxed it, after a search with a learned potential. It's the lowest structure found in which the adsorbate stays whole, but the search also met a lower product of a reaction.", "series": ["Core levels after adsorption of Ta(NMe2)5 on amorphous SiO₂, changing how the surface is ended"], "slab": "The slab was cut from a glass that the learned potential PET-MAD-S 1.6 quenched from the melt, and that r²SCAN+rVV10 relaxed to zero stress. Its lower part is held, and the cut bonds there are capped with H or OH. That potential chose which silanols to condense, and annealed the top, and r²SCAN+rVV10 then chose among several forms. Here its cell has 58 O, 29 Si, 38 H, Ta, 10 C and 5 N in all, on 1.45 nm², which makes 0.69 of the added species per nm². This is one patch of 1.5 nm² of one glass, whose sites differ from each other and from other patches'. It has strained small rings, and hollows about 5 Å deep. Its two silanols are a vicinal pair, with no hydrogen bond. One top Si is strongly flattened, and may be unusually reactive. The clean face is metastable, as a rearranged form of a slab of 95 atoms lies about 2.4 eV lower in r²SCAN+rVV10.", "definition": "A binding energy is the energy that takes one electron out of that atom's core shell, with the other electrons relaxed and the nuclei held, as in the main line of an X-ray photoelectron spectrum (XPS). It counts from the clean face's vacuum level, with the substrate's own lines held where they are on the clean face, as spectra are aligned in practice. A measured spectrum counts from the sample's Fermi level, and so lies several eV lower, so it's the distances between the lines here, the substrate's included, that compare with one. A shift is this line less the other, so that a positive one is a higher binding energy. Its initial-state part is the change in the depth of the shell's Kohn–Sham level without a hole, and its final-state part is the rest, which is negative where the hole is better screened. Satellites, multiplets and vibrations are left out.", "method": "Plane-wave PAW DFT in VASP 6.6.1, in r²SCAN, HSE06 and PBEsol, all on that one structure, with a cutoff of 450 eV, real-space projectors, Gaussian smearing of 0.05 eV, the Γ point, and the Coulomb kernel cut off across the vacuum. The PAW files are O, Si_GW, H, Ta_pv, C and N_GW. Each energy is the difference of two self-consistent total energies, with and without the hole (ΔSCF). The hole is spherical and has no spin, and the rest of the core is frozen. The runs have no spin. The electron leaves the slab. Our own classical correction turns the thin slab, with a hole in every cell, into a thick solid with one hole. It treats the hole as a charge in a layered dielectric (after Komsa and Pasquarello, Phys. Rev. Lett. 110, 095505, 2013), whose permittivity is the slab's own answer to a field in r²SCAN. With a hole the bands' fillings are held, with few or no empty bands, so VASP's warnings of too few bands and of their order are expected. The energy is minimised until a step gains under 3 meV, or for at most 16 steps (twice, if those still gain over 30), in PBEsol from the ground state's orbitals, and then in each other functional from the last one's. That aims at the state which grows out of the ground state, though where the hole pulls an empty level down, electrons can drift into it. Charges are Bader's, from critic2, and count the hole's own. They're only a rough guide to a shift, since a hole makes its atom's basin swell, and the border between two atoms of one element moves easily. So a species' gain of Bader electrons overstates what the hole draws from the slab, most of all where its atom is bonded to the surface. A bond here is a distance within about 0.4 Å of the sum of two covalent radii.", "scale": "The calculation gives only differences, so each functional is made to match one measured line of each element, which no shift depends on: Ta 4f7/2 at 21.6 eV from the Fermi level in tantalum (as given by the X-Ray Data Booklet), with HSE06 made to match r²SCAN on TaCl5 gas instead; N 1s at 405.52 eV in NH3 gas (as given by Jana and Herbert, 2023); C 1s at 290.84 eV in CH4 gas (as given by Wang and Chong, 2025); Si 2p3/2 at 107.1 eV in SiH4 gas (our estimate from the 107.3 eV that Ozaki et al., 2016 give for Si 2p, which we take for the doublet's centre); O 1s at 539.9 eV in H2O gas (as given by Ozaki et al., 2016). ", "known_errors": "Our lab check was on OH, water and small molecules on oxides, half of them on TiO₂. r²SCAN missed 14 measured shifts between two lines of one element in one sample by 0.30 eV on average, or 11% of their mean size (HSE06 by 0.31 eV and PBEsol by 0.29 eV), and by 1.1 at most, and had the right sign in 14 of the 14 of 0.2 eV or more. It missed 4 distances between lines of unlike elements by 0.34 eV on average, or 0.16% (HSE06 by 0.26 eV and PBEsol by 0.53 eV), and by 0.5 at most. That met our own marks. It had no case like this one, with such a species on this sort of substrate, so these values' errors may be larger. A transition metal's own line in a compound is less sure: r²SCAN missed 6 measured shifts of Ti, Cr, Fe and Co between gases by 0.45 eV on average, or 18% (HSE06 by 0.30 eV). The scale of Ta is set in a metallic crystal, and carries over to other materials less well. On such scales r²SCAN's binding energies of gases were off from measurements by -0.1 to +0.1 eV for Sn, -1.2 to -0.3 eV for Ti, -1.1 to -0.3 eV for Cr, +0.3 to +0.4 eV for Fe and +0.2 to +0.9 eV for Co (at most 0.3%), and no other element was tested. A distance between such a line and another element's has that error too, and shifts between like compounds should be surer. On the molecules by which we chose the PAW files, r²SCAN's shifts differed on average from those of all-electron PySCF, whose whole core relaxes, by 0.19 eV for Ta (6%; 3 molecules; 0.07 eV in the final-state part alone), 0.04 eV for N (1%; 8 molecules; 0.02 eV in the final-state part alone), 0.05 eV for C (1%; 10 molecules; 0.03 eV in the final-state part alone), 0.18 eV for Si (7%; 6 molecules; 0.11 eV in the final-state part alone) and 0.03 eV for O (2%; 8 molecules; 0.05 eV in the final-state part alone). In tests on a few insulators and semiconductors, a line moved by 0.03 eV on average and 0.16 at most with the holes twice as far apart, at the same coverage (21 holes, in PBEsol); by 0.03 eV on average and 0.10 at most with a thicker slab (9 holes, in PBEsol); by 0.01 eV on average and 0.08 at most with a finer k-mesh (15 holes, in PBEsol); by 0.03 eV on average and 0.13 at most with a cutoff of 600 eV and exact projectors (9 holes, in r²SCAN). Between our thin slabs of one compound, the distance of the substrate's own lines from each other varies by up to about 0.4 eV (0.7 in SrTiO₃). No shift of a surface species from a free molecule was checked against measurements, and such a one also has the error of the face's vacuum level. The lines are for this coverage, and include the field of the species in the other cells. In three PBEsol tests outside metals, a quarter of the coverage moved a line by 0.14 to 0.37 eV, or 14 to 27% of the species' change to the vacuum level. A line also depends on its structure: bonds 0.02 Å shorter moved one molecule's Hf 4f by 0.22 eV.", "substrate": {"about": "Its own lines are of a hole on one atom near the clean slab's middle, which is only 5 Å under its outermost atoms, moved by their initial-state shifts to the mean of that element's atoms there.", "binding_energy_eV": {"Si 2p3/2": {"r²SCAN": 108.81, "HSE06": 108.85, "PBEsol": 108.57}, "O 1s": {"r²SCAN": 538.17, "HSE06": 538.16, "PBEsol": 538.18}}, "standard_deviation_of_those_atoms'_levels_in_r²SCAN_eV": {"Si": 0.18, "O": 0.16}, "electronic_permittivity_in_the_slab's_middle_in_r²SCAN": 2.3, "change_of_the_vacuum_level_from_the_clean_face's_in_r²SCAN_eV": -1.73}, "lines": [{"line": "Ta 4f7/2", "atom": "Ta1", "which_is": "Ta in Ta(NMe2)5, bonded to 5 N, and to O of the surface", "atoms_like_it_with_itself": 1, "bond_lengths_ang": {"N": [1.99, 2.0, 2.01, 2.23, 2.28], "surface O": [2.18]}, "height_over_the_clean_face's_outermost_heavy_atom_ang": 1.6, "binding_energy_eV": {"r²SCAN": 31.36, "HSE06": 31.37, "PBEsol": 30.78}, "shifts": [{"from": "free Ta(NMe2)5's Ta bonded to 5 N", "eV": {"r²SCAN": 1.98, "HSE06": 2.03, "PBEsol": 1.88}, "initial-state_part_in_r²SCAN_eV": 2.65, "final-state_part_in_r²SCAN_eV": -0.67}], "in_r²SCAN": {"bader_charge_without_and_with_the_hole_e": [2.62, 2.31], "species'_gain_of_bader_electrons_with_the_hole": 0.17, "correction_for_the_hole's_images_already_included_eV": 2.51}}, {"line": "N 1s", "atom": "N2", "which_is": "N in Ta(NMe2)5, bonded to 2 C and Ta, and to Si of the surface", "atoms_like_it_with_itself": 2, "bond_lengths_ang": {"C": [1.47, 1.48], "Ta": [2.23], "surface Si": [2.0]}, "height_over_the_clean_face's_outermost_heavy_atom_ang": -0.1, "binding_energy_eV": {"r²SCAN": 404.47, "HSE06": 404.56, "PBEsol": 404.57}, "shifts": [{"from": "free Ta(NMe2)5's N bonded to 2 C and Ta (the mean of 5 such atoms, at 402.88 eV in r²SCAN, which lie from 402.74 to 403.32)", "eV": {"r²SCAN": 1.58, "HSE06": 1.62, "PBEsol": 1.52}, "initial-state_part_in_r²SCAN_eV": 2.18, "final-state_part_in_r²SCAN_eV": -0.6}], "in_r²SCAN": {"bader_charge_without_and_with_the_hole_e": [-1.38, -1.26], "species'_gain_of_bader_electrons_with_the_hole": 0.13, "range_of_the_like_atoms'_initial-state_shifts_from_this_one_eV": [0.0, 0.08], "correction_for_the_hole's_images_already_included_eV": 2.39}}, {"line": "C 1s", "atom": "C3", "which_is": "C in Ta(NMe2)5, bonded to 3 H and N", "atoms_like_it_with_itself": 10, "bond_lengths_ang": {"H": [1.09, 1.1, 1.1], "N": [1.45]}, "height_over_the_clean_face's_outermost_heavy_atom_ang": 2.0, "binding_energy_eV": {"r²SCAN": 291.71, "HSE06": 291.76, "PBEsol": 291.64}, "shifts": [{"from": "free Ta(NMe2)5's C bonded to 3 H and N", "eV": {"r²SCAN": 1.04, "HSE06": 1.07, "PBEsol": 0.99}, "initial-state_part_in_r²SCAN_eV": 1.7, "final-state_part_in_r²SCAN_eV": -0.66}], "in_r²SCAN": {"bader_charge_without_and_with_the_hole_e": [0.3, -0.79], "species'_gain_of_bader_electrons_with_the_hole": 0.09, "range_of_the_like_atoms'_initial-state_shifts_from_this_one_eV": [-0.38, 0.31], "correction_for_the_hole's_images_already_included_eV": 2.51}}, {"line": "N 1s", "atom": "N4", "which_is": "N in Ta(NMe2)5, bonded to 2 C and Ta", "atoms_like_it_with_itself": 3, "bond_lengths_ang": {"C": [1.45, 1.46], "Ta": [2.01]}, "height_over_the_clean_face's_outermost_heavy_atom_ang": 2.5, "binding_energy_eV": {"r²SCAN": 404.37, "HSE06": 404.46, "PBEsol": 404.49}, "shifts": [{"from": "free Ta(NMe2)5's N bonded to 2 C and Ta (the mean of 5 such atoms, at 402.88 eV in r²SCAN, which lie from 402.74 to 403.32)", "eV": {"r²SCAN": 1.49, "HSE06": 1.52, "PBEsol": 1.44}, "initial-state_part_in_r²SCAN_eV": 2.18, "final-state_part_in_r²SCAN_eV": -0.69}], "in_r²SCAN": {"bader_charge_without_and_with_the_hole_e": [-1.25, -1.19], "species'_gain_of_bader_electrons_with_the_hole": 0.11, "range_of_the_like_atoms'_initial-state_shifts_from_this_one_eV": [-0.01, 0.19], "correction_for_the_hole's_images_already_included_eV": 2.53}}, {"line": "Si 2p3/2", "atom": "Si5", "which_is": "surface Si bonded to 4 O, and to 2 N of the species", "atoms_like_it_with_itself": 1, "bond_lengths_ang": {"O": [1.71, 1.72, 1.77, 1.97], "species N": [2.0, 2.03]}, "height_over_the_clean_face's_outermost_heavy_atom_ang": -1.2, "binding_energy_eV": {"r²SCAN": 108.62, "HSE06": 108.72, "PBEsol": 108.34}, "shifts": [{"from": "the substrate's own line", "eV": {"r²SCAN": -0.19, "HSE06": -0.13, "PBEsol": -0.23}, "initial-state_part_in_r²SCAN_eV": 0.6, "final-state_part_in_r²SCAN_eV": -0.79}], "in_r²SCAN": {"bader_charge_without_and_with_the_hole_e": [3.18, 3.06], "correction_for_the_hole's_images_already_included_eV": 2.34}}, {"line": "O 1s", "atom": "O6", "which_is": "surface O bonded to 2 Si, and to Ta of the species", "atoms_like_it_with_itself": 1, "bond_lengths_ang": {"Si": [1.66, 1.97], "species Ta": [2.18]}, "height_over_the_clean_face's_outermost_heavy_atom_ang": -0.3, "binding_energy_eV": {"r²SCAN": 537.43, "HSE06": 537.44, "PBEsol": 537.45}, "shifts": [{"from": "the substrate's own line", "eV": {"r²SCAN": -0.74, "HSE06": -0.72, "PBEsol": -0.72}, "initial-state_part_in_r²SCAN_eV": 0.2, "final-state_part_in_r²SCAN_eV": -0.94}], "in_r²SCAN": {"bader_charge_without_and_with_the_hole_e": [-1.54, -0.92], "correction_for_the_hole's_images_already_included_eV": 2.38}}], "agreement_of_the_functionals": {"shifts_whose_sign_they_agree_on": 6, "shifts_whose_sign_they_disagree_on": 0, "their_mean_span": "0.09 eV, or 8% of the shifts' mean size"}, "clean_face's_top_atoms'_binding_energies_in_r²SCAN_eV": ["O bonded to H and Si, 0.3 Å deep: 538.64", "Si bonded to 4 O, 1.1 Å deep: 109.34", "O bonded to 2 Si, 1.6 Å deep: 537.91"], "structure": {"about": "In Å, with z along the outward normal. The atoms with lines are numbered, and the rest of the species and the slab's nearest atoms follow.", "cell_ang": [[12.048, 0.0, 0.0], [-0.184, 12.041, 0.0], [0.0, 0.0, 26.0]], "atoms": ["Ta1 0.00 0.00 0.00", "N2 1.42 -0.25 -1.70", "C3 -2.80 1.38 0.45", "N4 -1.75 0.46 0.87", "Si5 -0.07 -0.98 -2.82", "O6 -0.93 0.53 -1.90", "C 2.38 1.72 0.95", "N 0.98 1.64 0.57", "C 0.30 2.88 0.93", "H 2.46 1.95 2.02", "H 2.89 0.77 0.77", "H 2.91 2.51 0.42", "H -0.70 2.93 0.49", "H 0.86 3.74 0.56", "H 0.21 2.97 2.02", "C 1.12 -2.40 1.71", "N 0.77 -1.01 1.54", "C 0.93 -0.34 2.84", "H 2.08 -2.48 2.25", "H 1.24 -2.91 0.77", "H 0.37 -2.94 2.31", "H 0.57 0.68 2.81", "H 1.98 -0.34 3.14", "H 0.37 -0.88 3.61", "C -2.25 -0.28 2.02", "H -1.54 -1.03 2.36", "H -3.19 -0.79 1.77", "H -2.47 0.40 2.86", "H -3.66 0.84 0.03", "H -2.44 2.10 -0.29", "H -3.16 1.96 1.31", "C 2.55 -1.15 -1.40", "C 2.03 0.97 -2.23", "H 2.23 -2.05 -0.88", "H 3.28 -0.64 -0.77", "H 3.07 -1.45 -2.32", "H 2.57 0.76 -3.15", "H 1.26 1.71 -2.46", "H 2.75 1.37 -1.51", "C -1.84 -2.18 -0.68", "N -0.43 -1.96 -1.08", "C 0.08 -3.35 -1.17", "H -2.44 -1.27 -0.76", "H -2.29 -2.96 -1.30", "H -1.88 -2.52 0.36", "H -0.18 -3.91 -0.27", "H -0.40 -3.85 -2.01", "H 1.15 -3.42 -1.34", "Si -2.13 1.33 -2.71", "O 0.85 -2.24 -3.51", "O 0.30 0.16 -4.05", "O -1.71 -1.47 -3.27", "H 2.27 -8.85 -1.46", "O -1.82 2.90 -2.25", "O 2.65 -7.96 -1.48", "O 2.12 1.66 -5.45", "O -3.44 0.28 -2.51", "Si -3.33 -1.21 -3.25", "O 2.65 -5.48 -2.15", "O 2.91 -1.48 -5.01", "O -4.56 -2.19 -2.64", "Si 1.93 -2.71 -4.61", "O 4.52 0.57 -5.26", "Si 0.72 0.82 -5.46", "O -2.39 1.60 -4.28", "Si 3.70 1.92 -5.69", "O 2.95 -3.90 -4.11", "O 5.43 -1.74 -4.23", "O 5.09 -3.82 -2.62", "O 0.31 -7.18 -2.35", "O -2.19 -6.57 -2.02", "Si 4.44 -1.06 -5.33"]}, "run_times": ["the ground state of a slab in VASP, in PBEsol and then r²SCAN and then HSE06, with its answer to a field (141 atoms): 1,201 s on 16 vCPUs (AMD EPYC).", "a core hole of a slab in VASP, in PBEsol and then r²SCAN and then HSE06, 6 runs (141 atoms): 637 to 858 s each on 16 vCPUs (AMD EPYC, Intel Xeon)."]}